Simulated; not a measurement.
{"formula": "MoZn3", "space_group": "Cmmm", "property": "electric field gradients and quadrupole couplings", "method": {"name": "r²SCAN", "program": "dft", "known_error": "In our tests on 74 crystals, 83 quadrupole couplings of various elements lay typically 10% from the measured ones, and within 25% four times in five, though small ones can be far off."}, "notes": ["The gradients are for atoms at rest. Vzz is the tensor's principal value of largest size. A coupling is the size of eQVzz/h, for the isotope's tabulated quadrupole moment Q (Stone, IAEA, INDC(NDS)-0833, 2021). A site's number counts its element's sites in the structure's order."], "caution": "Some of these results are doubtful; see the notes after them.", "values": {"sites": {"Mo": {"Vzz_1e21_V_per_m2": -3.18, "asymmetry": 0.25, "isotope": "95Mo", "quadrupole_coupling_size_MHz": 1.69, "highest_NQR_line_MHz": 0.501}, "Zn1": {"Vzz_1e21_V_per_m2": -8.41, "asymmetry": 0.06, "Vzz_axis": "along a (towards a neighbouring Mo)", "isotope": "67Zn", "quadrupole_coupling_size_MHz": 24.8, "highest_NQR_line_MHz": 7.44}, "Zn2": {"Vzz_1e21_V_per_m2": -8.82, "asymmetry": 0.83, "Vzz_axis": "at 56° to its shortest bond (to Zn)", "isotope": "67Zn", "quadrupole_coupling_size_MHz": 26.0, "highest_NQR_line_MHz": 7.08}}}, "structure": {"cell": {"a": 5.34, "b": 8.04, "c": 2.688}, "sites": [["Mo", "2a", 0, 0, 0], ["Zn", "2b", 0.5, 0, 0], ["Zn", "4f", 0.25, 0.25, 0.5]], "relaxed_in": "r²SCAN", "starting_structure": "a calculated one from the Alexandria database"}, "ground_state": {"method": "r²SCAN", "program": "dft", "energy_above_hull_meV_per_atom": 110, "magnetic_order": "none"}, "notes_on_the_results": {"notes": ["At Mo, a coarser mesh of k-points may change the gradient by up to a quarter, or by 0.04 × 10²¹ V/m² where it is small.", "Where the asymmetry is near 1, Vzz's sign and axis say little.", "The remaining notes are on the crystal's structure and ground state.", "The crystal lies 110 meV per atom above another structure of this formula, one from OQMD in space group Pm-3m."]}, "run_times": {"this_property": ["r²SCAN single point with electric field gradients, 2 runs (4 atoms): 22 s (6,750 k-points) and 44 s (17,248 k-points) on 16 vCPUs (Intel Xeon)."]}}